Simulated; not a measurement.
{"formula": "Mn2FeIrP2", "space_group": "Pmc2_1", "property": "orbital make-up of the electronic states", "method": {"name": "r²SCAN, with Löwdin's projections of the states", "program": "our DFT code", "known_error": "In our tests on 61 crystals, our DFT code and VASP agreed within 0.05 eV on a centre and 1 point on a share nine times in ten, but another choice of orbitals often changes a share by 10 to 60% of itself, and typically moves a centre by 0.1 eV, or by 0.3 for an early metal's d and 0.7 for a metal's p."}, "notes": ["Our DFT code projects the states on free atoms' orbitals, made orthogonal by Löwdin's method, and our own script averages over energy, so counts and shares are approximate.", "A shell's centre is the mean energy of the middle 80% of its filled states, over all its element's atoms, and its marks are the means around their 10% and 90% points. Its count includes its share of the bonds, so a formally empty shell has one too.", "Energies are from the Fermi level, and states are counted down to −12 eV, or −17 for P 3p. A shell may have gaps between its marks, so its centre is a mean and needn't be a level. Weight in a distant band can pull a mark far out, and the centre too.", "Densities of states are of both spins, and are converged to about 5%, except beside narrow peaks and in dips. Those at the Fermi level are averaged over about 0.1 eV, so beside a steep edge they take in its tail.", "The rest of the states lies in shells that aren't named, such as most elements' outer s, or in no orbital, as between the atoms. Most metals' empty p shells aren't projected on, so their neighbours' counts and shares take in part of that weight.", "These states are calculated without spin–orbit coupling, which would split Ir 5d.", "The remaining notes are on the crystal's structure and ground state.", "r²SCAN puts the magnetic metals Cr, Fe and Co too low in energy beside many of their compounds, so one that has been made can seem unstable, most of all where that element is among its competing phases.", "r²SCAN can give a metal moments that are too large, or that the real one lacks, and can choose the wrong order.", "r²SCAN's large moments on Mn made several metals' volumes over 5% too large in our tests."], "values": {"filled_shells": {"Mn 3d": {"electrons_per_atom": 5.6, "centre_eV": -3.19, "lower_mark_eV": -5.4, "upper_mark_eV": -1.2}, "Fe 3d": {"electrons_per_atom": 7.0, "centre_eV": -2.35, "lower_mark_eV": -5.1, "upper_mark_eV": -0.8}, "Ir 5d": {"electrons_per_atom": 7.9, "centre_eV": -4.23, "lower_mark_eV": -7.0, "upper_mark_eV": -1.5}, "P 3p": {"electrons_per_atom": 3.8, "centre_eV": -5.82, "lower_mark_eV": -8.0, "upper_mark_eV": -2.1}}, "states_at_the_fermi_level_per_eV_per_atom": 0.56, "mean_states_per_eV_per_atom_in_ranges_from_the_fermi_level": {"−1.5 to 0 eV": 0.59, "−0.3 to 0 eV": 0.4, "0 to 0.3 eV": 0.4, "0 to 1.5 eV": 0.58}, "shares_at_the_fermi_level_percent": {"Mn 3d": 33, "Fe 3d": 30, "P 3p": 14, "Ir 5d": 13, "the rest": 9}, "states_at_the_fermi_level_per_eV_per_atom_of_its_element": {"Mn 3d": 0.56, "Fe 3d": 1.02, "Ir 5d": 0.45, "P 3p": 0.24}}, "structure": {"cell": {"a": 3.706, "b": 6.817, "c": 6.116}, "sites": [["Mn", "2a", 0, 0.0775, 0], ["Mn", "2b", 0.5, 0.4199, 0.0429], ["Fe", "2a", 0, 0.318, 0.3729], ["Ir", "2b", 0.5, 0.1841, 0.6737], ["P", "2a", 0, 0.3869, 0.7397], ["P", "2b", 0.5, 0.1403, 0.2918]], "relaxed_in": "r²SCAN", "starting_structure": "a calculated one, made by putting other elements into a structure from the Materials Project or the Crystallography Open Database and relaxing it with the learned potential PET-OMat"}, "ground_state": {"method": "r²SCAN", "program": "our DFT code", "energy_above_hull_meV_per_atom": 19, "magnetic_order": "antiferromagnetic"}, "notes_on_the_results": {"notes": ["Within 1.5 eV of the Fermi level the density of states, per eV and atom and averaged over about 0.1 eV, is highest (1.04) at the upper end of that range. Within 1.5 eV of the Fermi level it is lowest (0.20) at −0.30 eV."]}, "run_times": {"this_property": ["Our DFT code, r²SCAN single point with density of states (24 atoms, 180 k-points, 990-point k-mesh for the density of states, spin-polarised): 3.5 min on 16 vCPUs (AMD EPYC)."]}}